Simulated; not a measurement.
{"formula": "AgZnInTe3", "space_group": "Cm", "property": "point defect", "of": {"defect": "Sn on In's site"}, "method": {"name": "HSE06 supercell at one k-point, with the atoms held where r²SCAN+rVV10 left them after a search in PBEsol, and corrected for its size", "program": "VASP 6.6.1, with our DFT code for the band gap and the permittivities, and pydefect 0.10.1 for the correction", "known_error": "Twenty donors' levels were 0.13 eV from measured ones on average, but the eight deeper than 0.1 eV were 0.3 off and the worst 1.2."}, "notes": ["Charges from +1 to −1 were calculated, in a supercell of 48 atoms whose images lie 10.9 Å apart. There, at one mean-value k-point, away from Γ, VASP relaxed twelve defect structures with PBEsol, and then, with r²SCAN+rVV10, the best at each charge that the defect held. A relaxation stops, often at its first step in the second functional, once it is predicted to gain under 4 meV more in the first or 8 meV in the second, and that gain is counted. One that runs out of steps may have up to 50 meV left. The size correction (after Kumagai and Oba) uses a static permittivity of 11.3 to 12.0 by axis.", "Only the nearest neighbours are listed, so longer bonds may be left out.", "The remaining notes are on the crystal's structure and ground state.", "r²SCAN+rVV10 puts Cu's and Ag's filled d levels too high, so such a compound's gap is typically 0.6 to 1.1 eV too narrow, and can close.", "With spin–orbit coupling a gap in r²SCAN+rVV10 is usually too narrow, so it needn't be nearer the real one than the gap without."], "caution": "Some of these results are doubtful; see the notes after them.", "structure": {"cell": {"a": 14.823, "b": 4.45, "c": 6.367, "beta": 115.52}, "sites": [["Ag", "2a", 0, 0, 0], ["Zn", "2a", 0.3389, 0, 0.3382], ["In", "2a", 0.6688, 0, 0.6552], ["Te", "2a", 0.1746, 0, 0.9364], ["Te", "2a", 0.4945, 0, 0.2489], ["Te", "2a", 0.8377, 0, 0.5656]], "relaxed_in": "r²SCAN+rVV10", "starting_structure": "a calculated one, made by putting other elements into a structure from the Materials Project or the Crystallography Open Database and relaxing it with the learned potential PET-OMat"}, "values": {"host_band_gap_eV": 1.02, "stable_charges": [1, 0, -1], "transition_levels": [{"charges": "+1/0", "above_valence_band_eV": 0.76, "below_conduction_band_eV": 0.26}, {"charges": "0/-1", "above_valence_band_eV": 0.96, "below_conduction_band_eV": 0.06}]}, "ground_state": {"method": "r²SCAN+rVV10", "program": "our DFT code", "energy_above_hull_meV_per_atom": 14, "magnetic_order": "none"}, "notes_on_the_results": {"notes": ["VASP then ran HSE06 on three of the defect's structures and on the perfect cell, with the atoms held. Those are the states that were stable in r²SCAN or might become so, and the hybrid hasn't tested any other charge. The valence-band top is the perfect cell's highest level, moved by r²SCAN's step from its k-point to the true top, and the gap of 1.0 eV is HSE06's by our DFT code. These values leave out spin–orbit coupling, which narrows the ground state's gap by 0.12 eV.", "As the Fermi level rises through the gap, the defect's charge goes from +1 to 0, then −1. (+1/0) lies 0.76 eV above the valence-band top and 0.26 eV below the conduction-band bottom. (0/−1) lies 0.96 eV above the valence-band top and 0.06 eV below the conduction-band bottom.", "Counting from the valence-band top, the study from r²SCAN+rVV10's energies, in the same gap, has (+1/0) at 0.65 eV; (0/−1) at 0.85 eV.", "At a charge of +1, it has 4 Te at 2.77 to 2.83 Å, where In had 4 Te at 2.76 to 2.83 Å. At a charge of 0, with one unpaired electron and 85% of the atoms' spin on one Sn and four Te, it has 4 Te at 2.86 to 2.95 Å, where In had 4 Te at 2.76 to 2.83 Å. At a charge of −1, it has 3 Te at 2.85 to 3.01 Å, 1 Ag at 3.06 Å, 1 In at 3.28 Å and 1 Zn at 3.31 Å, where In had 4 Te at 2.76 to 2.83 Å (of which 1 Te is now 4.30 Å away), and lies 1.8 Å off the site.", "The charge 0 is stable by only 0.10 eV, which is within this method's error, so it may not be stable at all. The level (0/−1) lies so near the conduction-band bottom that the charge −1 may not be stable."]}, "run_times": {"this_property": ["Our DFT code, r²SCAN single point, 2 runs (6 atoms): 9 s (48 k-points) and 20 s (192 k-points) on 4 vCPUs (AMD EPYC).", "Our DFT code, r²SCAN single point with band energies (6 atoms, 135 k-points, bands at 164 k-points): 15 s on 16 vCPUs (AMD EPYC).", "Our DFT code, r²SCAN single point with band energies, 2 runs (6 atoms, 135 k-points): 21 s (bands at 16 k-points) and 30 s (bands at 4 k-points) on 4 vCPUs (AMD EPYC).", "Our DFT code, HSE06 single point with band energies (6 atoms, 72 k-points, bands at 1 k-point): 72 s on 16 vCPUs (AMD EPYC).", "Our DFT code, HSE06 single point (6 atoms, 72 k-points): 63 s on 16 vCPUs (AMD EPYC).", "Our DFT code, r²SCAN DFPT Γ-point phonons, permittivity and Born charges with their ground state (6 atoms, 192 k-points, further k-points of its own for the field's response): 1.7 min on 16 vCPUs (AMD EPYC).", "pydefect, finite-size charge corrections, 19 runs: 2 to 3 s each on 4 vCPUs (AMD EPYC), summing to 43 s.", "Its runs, timed or not, include those on the perfect crystal, and the semilocal search for the defect's structures."]}}